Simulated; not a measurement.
{"material": "amorphous SiO₂/largely crystalline HfO₂ with an oxide layer of 75% Li and 25% Sr", "family": "dipole layers between amorphous silica and largely crystalline hafnia", "design": {"dopant": "Sr", "codopant": "Li", "share": 75}, "added_cations_1e14_per_cm2": {"Li": 5.44, "Sr": 1.81}, "method": "Learned potentials made this structure. NEP89 quenched the two films, and PET-MAD relaxed them, and then, with every mass set to 25 u, melted the middle of the stack at 5000 K, held it at 3200 K for 4.5 ps, cooled it to 1400 K in 9 ps and then to 100 K, and relaxed it. r²SCAN at 500 eV (PAW, Γ point, dipole correction) then relaxed it for up to 12 steps, towards 0.12 eV/Å. Atoms tagged 0 stayed where the potentials put them, and those tagged 2 moved as one body. The undoped stacks' and crystalline oxides' values were calculated beforehand in the DFT code, with the same PAW files. A threshold shift is the vacuum step of a blank, which is the same stack with a layer of HfO₂, less this stack's.", "check_against_measurements": "This method missed its check: for six elements, differences between mean shifts were 0.32 V off, where 0.25 was allowed and predicting no change gives 0.44. That supports a large change's direction, and not its size. The other quantities are unchecked. No measured shift was compared for Li. Measured with Sr alone, in other stacks: the most negative of five caps of unknown dose (Kirsch et al., Applied Physics Letters, 2008), whose shifts were 0.25 to 0.6 V in size (Sivasubramani et al., VLSI Symposium 2007).", "limits": "There is no silicon channel, gate metal or fixed charge, and the layer was put at the interface by hand. The potentials have no explicit long-range electrostatics. PET-MAD's energies favour large dipoles more than r²SCAN's do, so it probably exaggerates differences between layers. The slab's free faces can set its gap. The melt's height is fixed by an assumed volume for each oxide, which the added thickness mostly repeats.", "note": "This is one small glass. Its step scatters from glass to glass by 0.6 to 1.2 V, depending on the layer, so only the mean of many is a prediction. A state's shares are as the DFT code divides it among the atoms, and another division would give other shares.", "zero_of_the_shifts": "The blank only adds HfO₂ to HfO₂, which should shift nothing, yet its vacuum step lies 0.26 ± 0.05 V from that of the stack with no layer, for an unknown cause. So the zero of these shifts is unsure by about that much, and those from the blank were mostly more negative than the measured ones.", "threshold_shift_of_all_cells_V": {"mean": -1.035, "standard_error": 0.076, "cells": 128, "mean_from_the_stack_with_no_layer": -0.77}, "r2SCAN": {"vacuum_step_hafnia_less_silica_eV": 0.35, "slab_gap_eV": 3.808, "highest_filled_state_shares": {"O": 0.93, "Si": 0.0, "Hf": 0.05, "Sr": 0.01, "Li": 0.01}, "lowest_empty_state_shares": {"O": 0.69, "Si": 0.27, "Hf": 0.01, "Sr": 0.0, "Li": 0.03}, "threshold_shift_V": -1.994, "largest_force_left_eV_per_angstrom": 0.099, "dopants": {"Li": {"effective_coordination_number": 3.32, "oxygen_bond_angstrom": 1.947, "share_of_its_oxygens_on_Si": 0.52, "share_of_its_oxygens_on_Hf": 0.62}, "Sr": {"effective_coordination_number": 5.33, "oxygen_bond_angstrom": 2.549, "share_of_its_oxygens_on_Si": 0.2, "share_of_its_oxygens_on_Hf": 0.8}}, "Si_O_Si_bridges": 43, "oxygens_on_one_Si": 10, "O_O_bonds": 0}, "structure_from_the_learned_potentials": {"cell_angstrom": [10.5, 10.5, 28.0], "elements": "O O O O O O Si Si Si O O O Si O Si Si Si Si O O O O O Si O O O Si O O Si O O O Si O O O Si O O Si O O O O O Si Si O Si O O O O O Si O O Si O Si O Si Si Si O O Si O O O O Hf Hf O Hf Hf O O Hf O O O Hf O O O O O O O Hf O Hf O O O O O Hf Hf O O O Hf Hf Hf O Hf O Hf O O O Hf O Hf O O O O O Hf O O O O O Hf O O Hf O Hf O O O Hf O O Hf Hf O Sr O Li O Sr Li Li O O Li Li Li O", "tags": "1100110000001101000110000111010110110110110000010000101110000101010101111222211212222121212221212122212221121111211212122121111222121111111122121111111111111", "positions_angstrom": [[2.78, 5.022, 13.141], [3.498, 5.386, 10.636], [2.245, 6.961, 6.042], [9.739, 0.756, 5.256], [0.807, 1.351, 11.204], [6.681, 10.017, 10.424], [4.377, 3.445, 6.824], [8.325, 4.834, 6.604], [2.793, 5.748, 6.971], [3.972, 4.904, 6.192], [1.731, 2.239, 8.894], [9.006, 8.667, 5.583], [3.936, 9.235, 11.455], [4.321, 7.899, 10.548], [6.05, 4.673, 8.832], [7.462, 0.419, 11.621], [5.438, 9.182, 6.66], [8.047, 7.608, 6.381], [8.058, 1.578, 7.027], [2.766, 2.967, 11.329], [0.96, 6.832, 11.225], [2.16, 9.079, 7.793], [0.265, 2.458, 6.832], [9.608, 6.411, 8.615], [4.755, 3.789, 8.384], [6.748, 3.994, 10.106], [1.096, 7.336, 13.765], [10.441, 10.477, 11.068], [3.973, 8.956, 5.985], [7.497, 4.131, 12.708], [6.451, 1.424, 6.904], [6.686, 1.854, 11.563], [2.606, 6.861, 18.262], [10.213, 9.863, 7.463], [0.035, 5.467, 11.136], [0.624, 4.094, 10.443], [1.187, 9.284, 5.385], [5.666, 6.197, 9.292], [3.482, 4.317, 11.867], [9.506, 5.06, 7.717], [9.335, 6.0, 10.139], [2.33, 6.965, 16.663], [5.422, 9.258, 8.303], [1.712, 4.614, 7.442], [3.032, 2.526, 6.71], [6.487, 8.022, 6.254], [5.645, 2.652, 6.192], [4.1, 6.54, 9.716], [9.346, 2.083, 6.166], [3.34, 6.514, 8.283], [2.411, 8.58, 6.257], [6.914, 4.845, 7.451], [4.676, 9.539, 12.824], [8.411, 7.38, 7.989], [0.523, 9.627, 9.83], [8.939, 0.507, 10.908], [1.442, 2.659, 10.461], [0.404, 7.352, 8.386], [8.251, 6.157, 5.667], [1.647, 2.975, 7.465], [6.047, 0.08, 6.1], [1.118, 8.06, 12.329], [5.942, 1.275, 8.437], [6.51, 3.462, 11.65], [10.173, 9.781, 5.842], [5.501, 0.004, 9.397], [8.738, 3.546, 5.682], [4.15, 10.458, 10.307], [0.667, 8.96, 8.407], [5.014, 3.886, 12.161], [10.462, 9.29, 12.235], [2.386, 8.964, 11.873], [5.926, 5.813, 14.947], [2.128, 4.445, 21.212], [9.126, 4.439, 21.218], [0.377, 0.303, 20.92], [0.382, 7.028, 22.313], [7.946, 7.552, 18.567], [5.682, 9.538, 19.132], [7.38, 5.554, 20.933], [7.036, 0.281, 18.171], [7.38, 0.305, 20.927], [5.631, 5.884, 22.744], [0.361, 3.025, 20.729], [3.878, 1.775, 22.313], [9.481, 5.805, 15.028], [2.127, 0.635, 22.73], [5.792, 1.904, 18.485], [5.625, 3.073, 22.698], [2.779, 1.56, 17.994], [2.137, 8.328, 22.676], [3.896, 8.277, 20.725], [0.373, 1.776, 22.312], [10.113, 5.081, 12.622], [3.886, 7.03, 22.313], [0.411, 3.398, 17.298], [9.132, 8.326, 22.69], [7.659, 7.315, 13.253], [2.132, 5.888, 22.736], [2.12, 3.075, 22.679], [5.632, 9.69, 21.209], [2.316, 10.229, 17.073], [9.128, 0.63, 22.738], [3.881, 0.305, 20.918], [5.636, 8.326, 22.688], [7.385, 3.392, 18.517], [9.881, 7.559, 16.014], [5.631, 4.439, 21.221], [3.662, 6.582, 15.863], [3.989, 2.955, 18.646], [2.194, 4.289, 19.142], [5.316, 5.37, 16.85], [5.623, 0.63, 22.736], [1.085, 3.329, 14.599], [0.626, 0.88, 16.645], [7.376, 1.776, 22.32], [8.44, 1.755, 18.045], [9.127, 9.689, 21.211], [5.776, 6.944, 18.14], [9.135, 5.883, 22.742], [3.886, 3.026, 20.732], [9.908, 6.932, 18.169], [3.884, 5.552, 20.928], [1.9, 2.472, 16.173], [2.903, 0.887, 15.419], [5.555, 4.389, 19.044], [7.922, 7.607, 16.64], [9.119, 3.073, 22.696], [7.374, 3.023, 20.735], [2.13, 9.694, 21.205], [1.404, 8.344, 16.476], [0.378, 5.551, 20.927], [4.191, 8.23, 18.624], [3.842, 3.876, 16.835], [0.871, 5.225, 14.177], [9.082, 4.484, 19.092], [9.467, 9.104, 15.019], [7.631, 10.36, 13.09], [0.477, 4.977, 18.344], [4.013, 9.146, 16.906], [0.376, 8.276, 20.727], [7.384, 7.03, 22.32], [7.703, 5.626, 14.034], [7.386, 8.274, 20.73], [9.006, 0.862, 15.358], [7.03, 4.337, 16.833], [10.348, 1.808, 18.236], [6.976, 10.491, 16.316], [6.266, 8.824, 14.724], [8.835, 8.842, 13.265], [3.609, 0.223, 13.894], [2.315, 9.469, 19.013], [8.567, 9.41, 18.823], [0.919, 8.077, 18.928], [6.667, 7.933, 9.391], [4.155, 5.894, 14.204], [1.156, 5.842, 16.319]]}, "structure_after_r2SCAN": {"cell_angstrom": [10.5, 10.5, 28.0], "elements": "O O O O O O Si Si Si O O O Si O Si Si Si Si O O O O O Si O O O Si O O Si O O O Si O O O Si O O Si O O O O O Si Si O Si O O O O O Si O O Si O Si O Si Si Si O O Si O O O O Hf Hf O Hf Hf O O Hf O O O Hf O O O O O O O Hf O Hf O O O O O Hf Hf O O O Hf Hf Hf O Hf O Hf O O O Hf O Hf O O O O O Hf O O O O O Hf O O Hf O Hf O O O Hf O O Hf Hf O Sr O Li O Sr Li Li O O Li Li Li O", "tags": "1100110000001101000110000111010110110110110000010000101110000101010101111222211212222121212221212122212221121111211212122121111222121111111122121111111111111", "positions_angstrom": [[2.956, 5.079, 13.086], [3.585, 5.363, 10.591], [2.245, 6.961, 6.042], [9.739, 0.756, 5.256], [0.822, 1.409, 11.213], [6.735, 9.984, 10.356], [4.377, 3.445, 6.824], [8.325, 4.834, 6.604], [2.793, 5.748, 6.971], [3.972, 4.904, 6.192], [1.731, 2.239, 8.894], [9.006, 8.667, 5.583], [4.012, 9.223, 11.439], [4.395, 7.902, 10.503], [6.05, 4.673, 8.832], [7.54, 0.401, 11.524], [5.438, 9.182, 6.66], [8.047, 7.608, 6.381], [8.058, 1.578, 7.027], [2.826, 2.983, 11.301], [1.014, 6.845, 11.184], [2.16, 9.079, 7.793], [0.265, 2.458, 6.832], [9.608, 6.411, 8.615], [4.755, 3.789, 8.384], [6.803, 3.993, 10.066], [1.101, 7.358, 13.705], [10.497, 10.523, 11.012], [3.973, 8.956, 5.985], [7.645, 4.071, 12.631], [6.451, 1.424, 6.904], [6.733, 1.821, 11.478], [2.998, 6.99, 17.979], [10.213, 9.863, 7.463], [0.077, 5.488, 11.111], [0.691, 4.137, 10.401], [1.187, 9.284, 5.385], [5.697, 6.205, 9.26], [3.595, 4.307, 11.826], [9.506, 5.06, 7.717], [9.357, 6.008, 10.14], [2.737, 7.069, 16.384], [5.422, 9.258, 8.303], [1.712, 4.614, 7.442], [3.032, 2.526, 6.71], [6.487, 8.022, 6.254], [5.645, 2.652, 6.192], [4.14, 6.544, 9.687], [9.346, 2.083, 6.166], [3.34, 6.514, 8.283], [2.411, 8.58, 6.257], [6.914, 4.845, 7.451], [4.871, 9.489, 12.729], [8.411, 7.38, 7.989], [0.628, 9.695, 9.792], [8.994, 0.516, 10.767], [1.484, 2.693, 10.458], [0.404, 7.352, 8.386], [8.251, 6.157, 5.667], [1.647, 2.975, 7.465], [6.047, 0.08, 6.1], [1.166, 8.089, 12.274], [5.942, 1.275, 8.437], [6.615, 3.437, 11.609], [10.173, 9.781, 5.842], [5.522, 0.0, 9.385], [8.738, 3.546, 5.682], [4.187, 10.467, 10.308], [0.667, 8.96, 8.407], [5.114, 3.842, 12.115], [10.541, 9.323, 12.141], [2.481, 8.929, 11.863], [6.232, 5.934, 14.643], [2.621, 4.568, 20.817], [9.618, 4.562, 20.823], [0.869, 0.427, 20.525], [0.874, 7.152, 21.918], [8.418, 7.696, 18.222], [6.164, 9.641, 18.737], [7.872, 5.677, 20.538], [7.511, 0.416, 17.825], [7.872, 0.428, 20.532], [6.123, 6.008, 22.349], [0.853, 3.148, 20.334], [4.37, 1.899, 21.918], [9.795, 5.754, 15.018], [2.619, 0.759, 22.335], [6.271, 2.034, 18.126], [6.118, 3.196, 22.302], [3.235, 1.654, 17.651], [2.629, 8.452, 22.281], [4.388, 8.401, 20.33], [0.865, 1.9, 21.917], [10.173, 5.071, 12.588], [4.379, 7.154, 21.917], [0.875, 3.509, 17.019], [9.625, 8.449, 22.295], [8.118, 7.285, 13.145], [2.625, 6.012, 22.341], [2.612, 3.198, 22.284], [6.124, 9.813, 20.813], [2.76, 10.336, 16.706], [9.621, 0.754, 22.343], [4.373, 0.428, 20.523], [6.129, 8.45, 22.293], [7.863, 3.528, 18.098], [10.302, 7.696, 15.666], [6.124, 4.563, 20.826], [4.088, 6.722, 15.615], [4.451, 3.039, 18.276], [2.702, 4.4, 18.758], [5.712, 5.454, 16.546], [6.115, 0.753, 22.341], [1.259, 3.266, 14.324], [1.084, 0.984, 16.34], [7.868, 1.9, 21.925], [8.909, 1.904, 17.609], [9.62, 9.813, 20.816], [6.184, 7.059, 17.772], [9.627, 6.006, 22.347], [4.378, 3.149, 20.336], [10.351, 7.09, 17.819], [4.376, 5.676, 20.533], [2.328, 2.572, 15.865], [3.354, 1.042, 15.079], [6.025, 4.517, 18.617], [8.318, 7.725, 16.306], [9.611, 3.197, 22.301], [7.866, 3.146, 20.34], [2.622, 9.817, 20.81], [1.826, 8.437, 16.165], [0.87, 5.674, 20.532], [4.652, 8.362, 18.247], [4.255, 3.95, 16.453], [1.046, 5.17, 14.096], [9.521, 4.628, 18.701], [9.878, 9.305, 14.808], [7.751, 10.337, 12.972], [0.95, 5.103, 18.035], [4.476, 9.271, 16.509], [0.868, 8.399, 20.332], [7.876, 7.153, 21.924], [8.069, 5.592, 13.93], [7.878, 8.398, 20.335], [9.428, 1.046, 15.079], [7.467, 4.442, 16.376], [10.811, 1.919, 17.922], [7.37, 10.603, 15.994], [6.488, 8.76, 14.698], [8.992, 8.93, 13.201], [4.31, 0.478, 13.701], [2.804, 9.596, 18.629], [9.055, 9.561, 18.452], [1.388, 8.211, 18.543], [6.639, 7.972, 9.624], [4.452, 5.961, 13.988], [1.623, 5.894, 16.048]]}, "run_times": ["melt and quench of 2 cells with the learned potential PET-MAD, 64 runs (157 atoms): 3,216 to 5,076 s each on 4 vCPUs (AMD EPYC).", "r²SCAN relaxation, 128 runs (157 atoms): 80 to 782 s each on 16 vCPUs (AMD EPYC, Intel Xeon).", "HSE06 single point, 4 runs (157 atoms): 375 to 654 s each on 16 vCPUs (AMD EPYC)."]}